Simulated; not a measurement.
{"formula": "Ag2HgGeTe3S", "space_group": "Cm", "property": "lattice thermal conductivity", "of": {"temperature_K": 600}, "method": {"name": "the phonons' Boltzmann equation with three-phonon, four-phonon and isotope scattering, and wave-like tunnelling between branches, on forces from r²SCAN+rVV10", "program": "The DFT code, phono3py 4.13 and FourPhonon 1.3, with our own scripts for the force constants", "known_error": "In our tests near 300 K, some in PBEsol, crystals that were too anharmonic for this method or had imaginary modes came out at 0.3 to 4 times the measured value."}, "notes": ["Te and S are ordered here on sites with like surroundings, over which a real sample may mix them at random. The conductivity is the ordered model's. Scattering by disorder is left out, so the disordered alloy's may be several times lower, above all where it mixes unlike masses.", "An element's sites are numbered in the order in which the structure lists them.", "Wavevectors q are in the reciprocal axes of the conventional cell.", "The values leave out spin–orbit coupling.", "The remaining notes are on the crystal's structure and ground state.", "r²SCAN+rVV10 puts Cu's and Ag's filled d levels too high, so such a compound's gap is typically 0.6 to 1.1 eV too narrow, and can close."], "caution": "Some of these results are doubtful; see the notes after them.", "structure": {"cell": {"a": 8.753, "b": 8.765, "c": 7.413, "beta": 125.43}, "sites": [["Ag", "4b", 0, 0.217, 0], ["Hg", "2a", 0.4256, 0, 0.5103], ["Ge", "2a", 0.9636, 0, 0.5453], ["Te", "2a", 0.3332, 0, 0.8138], ["Te", "4b", 0.3771, 0.2689, 0.2792], ["S", "2a", 0.8436, 0, 0.7389]], "relaxed_in": "r²SCAN+rVV10", "starting_structure": "a calculated one from the Open Quantum Materials Database"}, "values": {"conductivity_W_per_m_K": null}, "ground_state": {"method": "r²SCAN+rVV10", "program": "dft", "energy_above_hull_meV_per_atom": 37, "magnetic_order": "none"}, "notes_on_the_results": {"notes": ["The conductivity isn't settled, since in displacements as large as thermal motion's at 600 K the cubic forces are 34.1% of the harmonic ones, and we trust force constants of the lattice at rest only up to 30%. The fitted force constants give no imaginary phonon.", "Its phonons' widths are on average 24.3% of their frequencies, counting none as over 100%, where we trust this perturbation theory only up to 8%. Without four-phonon scattering, whose calculated rates are unsure once they are so high, the mean width would be 10.1%. The solution itself came to 0.25 W/(m K), as a mean over directions. That and the figures below may be far off, and count as no values. In our tests, crystals that were too anharmonic mostly came out at 0.4 to 0.9 times their measured conductivities, but CuI at 4 times. The force constants were fitted to the forces in 178 randomly displaced supercells, with Born charges found by perturbation theory with r²SCAN.", "By direction, the solution came to 0.22 W/(m K) along a, 0.27 along b and 0.26 along c, and its principal values are 0.21, 0.26 and 0.27. The lowest lies 9° from the normal to b and c.", "The heat capacity is 1.42 MJ/(m³ K). In displacements as large as classical thermal motion's, the cubic forces are 34% of the harmonic ones. The strongest bonds set that figure, which says little of a loosely held atom. Over all the modes, most of which carry little heat, the phonons' widths are on average 24.3% of their frequencies, and would be 10.1% without four-phonon scattering. Four-phonon collisions make 52% of the scattering of those that carry the heat.", "Half of the heat is carried by phonons below 16 cm⁻¹, and nine tenths below 68, in a spectrum that reaches 373 and whose widest gap runs from 251 to 359. Half is carried by free paths of over 5.4 nm, in modes that hold 0.31% of the heat capacity. Half is carried by phonons that are faster than 1.2 km/s, and half by those that live longer than 3.2 ps. These medians follow whichever modes still carry the heat, so more scattering can raise them.", "By frequency, in steps of 20 cm⁻¹ from zero, the shares of the heat are 61, 15, 11, 5, 3 and 1%, with 4% above 120. By branch, counted from the lowest at each wavevector, the first 6 carry 27, 29, 11, 4, 3 and 5%, and the other 18 together 21%.", "These are the 8 modes with the largest shares of the heat on this mesh of 1,458 wavevectors, each with its number of equivalent wavevectors, its frequency, speed and lifetime, and their joint share: branch 1 at q = (1/9, 0, 0), ×2, 5 cm⁻¹, 1.8 km/s, 24 ps, 5.0%; branch 2 at q = (0, 1/9, 0), ×2, 8 cm⁻¹, 1.8 km/s, 19 ps, 2.9%; branch 2 at q = (0, 0, 1/9), ×2, 11 cm⁻¹, 1.6 km/s, 17 ps, 2.8%; branch 1 at q = (1/9, 1/9, 0), ×4, 8 cm⁻¹, 1.5 km/s, 11 ps, 2.5%; branch 2 at q = (0, 1/9, 1/9), ×4, 11 cm⁻¹, 1.5 km/s, 10 ps, 2.4%; branch 1 at q = (1/9, 1/9, −1/9), ×4, 8 cm⁻¹, 1.4 km/s, 11 ps, 2.1%; branch 2 at q = (1/9, 0, −1/9), ×2, 6 cm⁻¹, 1.3 km/s, 19 ps, 2.1%; branch 2 at q = (1/9, 0, 0), ×2, 6 cm⁻¹, 1.3 km/s, 19 ps, 1.9%. The modes nearest Γ also stand for the longer waves that the mesh misses, so their shares, and those of the lowest frequencies, depend on the mesh. The four-phonon rates are sampled at random, so the lifetime and share of a mode that is scattered mostly that way can be far off.", "It would be 52% higher without four-phonon scattering, the same with one isotope of each element, and the same by relaxation times. Tunnelling between modes gives 69% of it, or 0.17 W/(m K), which is left out of the shares of the heat above. Our own correction for the longest sound waves, which phono3py's mesh samples poorly, gives 5% of the conductivity. In grains of 100 nm, whose walls scatter every phonon, it is 0.24 W/(m K), or 96% as much. Of the heat in those grains, tunnelling aside, half is carried below 18 cm⁻¹ and nine tenths below 70, and the lowest three branches carry 63%. With the bulk crystal's tunnelling, the conductivity within such a grain is 0.21 W/(m K) along a, 0.26 along b and 0.25 along c. Tunnelling isn't calculated again for the mean values without four-phonon scattering, with one isotope of each element and in grains, but is held at 0.17 W/(m K).", "By the fitted force constants, the lowest optical mode at Γ is 19 cm⁻¹, moving the atoms mostly along b, with 45% of its kinetic energy on Ag, 28% on Hg and 26% on Te (14% on Te2 and 12% on Te1); and the lowest mode of the waves that double the cell, at q = (0, 0, 1/2), is 16 cm⁻¹, with 65% of its kinetic energy on Ag and 32% on Te (17% on Te2 and 15% on Te1). Under 40 cm⁻¹ the fit can be off by tens of cm⁻¹, and can hide a weak instability.", "At 600 K its phonons are strongly damped. Heat then also shifts their frequencies, which is left out, and can change the value by a third or more.", "A separate calculation of its harmonic spectrum, by frozen waves, found no imaginary mode at its own wavevectors."]}, "run_times": {"this_property": ["Drawing of randomly displaced supercells: 1 s on 4 vCPUs (AMD EPYC).", "r²SCAN+rVV10 single point, 182 runs: from 12 s (24 atoms, 32 k-points) to 88 s (40 atoms, 60 k-points) on 16 vCPUs (AMD EPYC), summing to 97 min.", "r²SCAN DFPT permittivity and Born charges with their ground state (8 atoms, 180 k-points, further k-points of its own for the field's response): 2.1 min on 16 vCPUs (AMD EPYC).", "phono3py and FourPhonon, phonon Boltzmann transport with three-phonon scattering and randomly sampled four-phonon processes, after a fit of force constants to given forces (8 atoms, 1,458 three-phonon q-points): 5.5 min on 16 vCPUs (AMD EPYC).", "Together these used 28 vCPU-hours."]}}